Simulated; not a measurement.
{"formula": "C9H15GdO12", "space_group": "Cc", "property": "core-level shift in X-ray photoemission", "of": {"line": "C 1s", "reference": "graphite, in space group 194"}, "method": {"name": "r²SCAN without spin–orbit coupling, with a core electron taken out of one atom in a supercell of 148 atoms, and the valence electrons relaxed (ΔSCF). Our own script subtracts the reference crystal's result", "program": "VASP 6.6.1, with our DFT code and pydefect 0.10.1 for a charged supercell's images", "known_error": "Our only tests on magnets were ten lines of Fe, Co, Ni, NiO, Co₃Sn₂S₂, CuBi₂O₄ and VN (to which r²SCAN gives moments), of which divalent Cu's lay 1.5 eV below the measured one, and the others from 0.7 below to 0.4 above, while in ionic oxides without moments most lines were about 1 eV too high."}, "notes": ["The hole leaves the supercell charged. The screening part includes a correction of +0.63 eV for its periodic images, with the electrons' permittivity of 2.5 to 3.4 that our DFT code gives in PBEsol.", "Counted from the valence band's top, as the known error's measurements of such crystals are too, a shift tells as much of that top as of the atom's charge. Counted from the Fermi level, as most spectra are, the line would lie higher by up to that top's real distance from the conduction band. The top is r²SCAN's, whose error differs between kinds of state, so a small shift between two crystals with unlike tops may be the functional's.", "The f states of Gd are treated as ordinary bands, without spin–orbit coupling or a correction for their correlation. If they lie at the valence band's top, the energy, which is counted from there, is less sure than usual.", "The sites of C are numbered as the structure lists them, and a value without a site is the mean over its atoms.", "A positive shift is a higher binding energy than the reference's. The initial-state part is from the level's depth in the ground state, and the screening part is positive where the hole is screened less well than in the reference. Satellites, vibrations and surfaces are left out.", "The level's depth is from the crystal's own cell, and the screening part from two runs of the supercell with the same settings, with the hole and without. There the hole's atom is a species of its own, and the others may have softer PAW files.", "The reference was calculated at its measured structure.", "The remaining notes are on the crystal's structure and ground state.", "The gap in r²SCAN+rVV10 is typically 20 to 30% too narrow, by our tests.", "r²SCAN+rVV10 can choose the wrong magnetic order, or give one to a crystal that really has none."], "caution": "The crystal's structure or ground state is in some doubt; see the notes after the results.", "values": {"binding_energy_from_the_valence_band_top_eV": 283.93, "binding_energy_shift_eV": -0.47, "initial_state_part_eV": -1.48, "screening_part_eV": 1.01, "binding_energy_from_the_valence_band_top_by_site_eV": {"C1": 282.88, "C2": 282.81, "C3": 282.71, "C4": 286.38, "C5": 286.23, "C6": 286.29, "C7": 282.83, "C8": 282.64, "C9": 282.61}, "binding_energy_shift_by_site_eV": {"C1": -1.51, "C2": -1.59, "C3": -1.69, "C4": 1.98, "C5": 1.83, "C6": 1.89, "C7": -1.56, "C8": -1.76, "C9": -1.79}, "initial_state_part_by_site_eV": {"C1": -2.37, "C2": -2.41, "C3": -2.4, "C4": 0.55, "C5": 0.33, "C6": 0.38, "C7": -2.41, "C8": -2.48, "C9": -2.49}, "screening_part_by_site_eV": {"C1": 0.86, "C2": 0.82, "C3": 0.71, "C4": 1.43, "C5": 1.5, "C6": 1.51, "C7": 0.85, "C8": 0.72, "C9": 0.7}, "counted_from": "the valence band's top", "reference_counted_from": "the Fermi level"}, "structure": {"cell": {"a": 11.049, "b": 17.7, "c": 7.022, "beta": 117.61}, "sites": [["Gd", "4a", 0.0006, 0.1679, -0.0012], ["H", "4a", 0.03, 0.0618, 0.3619], ["H", "4a", 0.1278, 0.2261, 0.723], ["H", "4a", 0.1552, 0.138, 0.7609], ["H", "4a", 0.1966, 0.1352, 0.47], ["H", "4a", 0.2385, 0.4914, 0.2981], ["H", "4a", 0.2423, 0.2168, 0.4515], ["H", "4a", 0.2824, 0.2481, 0.0891], ["H", "4a", 0.3543, 0.3985, 0.0473], ["H", "4a", 0.3435, 0.2913, 0.7369], ["H", "4a", 0.3795, 0.1103, 0.856], ["H", "4a", 0.3751, 0.4137, 0.7296], ["H", "4a", 0.3865, 0.1315, 0.356], ["H", "4a", 0.4295, 0.2208, 0.1396], ["H", "4a", 0.4355, 0.4695, 0.1838], ["H", "4a", 0.4628, 0.2323, 0.8178], ["C", "4a", 0.0667, 0.4407, 0.5834], ["C", "4a", 0.0699, 0.4227, 0.0885], ["C", "4a", 0.1346, 0.4917, 0.1693], ["C", "4a", 0.1347, 0.3661, 0.6564], ["C", "4a", 0.1471, 0.3504, 0.1778], ["C", "4a", 0.2224, 0.0091, 0.1615], ["C", "4a", 0.3663, 0.0104, 0.3394], ["C", "4a", 0.4325, 0.0577, 0.9208], ["C", "4a", 0.4361, 0.0781, 0.4219], ["O", "4a", 0.0647, 0.3071, 0.5792], ["O", "4a", 0.1003, 0.2911, 0.0678], ["O", "4a", 0.1528, 0.1853, 0.8306], ["O", "4a", 0.1638, 0.0706, 0.0864], ["O", "4a", 0.1673, 0.0551, 0.5944], ["O", "4a", 0.1696, 0.1802, 0.3795], ["O", "4a", 0.2548, 0.3532, 0.354], ["O", "4a", 0.2605, 0.364, 0.7905], ["O", "4a", 0.3786, 0.253, 0.19], ["O", "4a", 0.3968, 0.2587, 0.6889], ["O", "4a", 0.4211, 0.4153, 0.1903], ["O", "4a", 0.4543, 0.4306, 0.7126]], "relaxed_in": "r²SCAN+rVV10", "starting_structure": "a measured one from the Crystallography Open Database"}, "ground_state": {"method": "r²SCAN+rVV10", "program": "our DFT code", "energy_above_hull_meV_per_atom": 69, "magnetic_order": "ferromagnetic", "kind_of_order_is_decided_in_this_method": false}, "notes_on_the_results": {"notes": ["The spins were started in the crystal's ferromagnetic order. The reference, graphite, is calculated with no moments allowed, so any shift includes what the moments themselves do.", "The remaining notes are on the crystal's structure and ground state.", "The magnetic order is undecided, since the lowest states are too close to rank with confidence."]}, "run_times": {"this_property": ["Our DFT code, PBEsol DFPT permittivity and Born charges with their ground state (74 atoms, 16 k-points, further k-points of its own for the field's response, spin-polarised): 3.0 min on 16 vCPUs (Intel Xeon).", "pydefect, image-charge correction: 2 s on 4 vCPUs (AMD EPYC).", "Its runs, timed or not, include those on its reference."]}}